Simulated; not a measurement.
{"property": "capture of carriers at a defect's level", "host": "α-Al₂O₃", "formula": "Al2O3", "space_group": "R-3c", "defect": "La on a site of Al next to a vacancy of Al", "symbol": "La_Al–v_Al", "level": "(-1/-2)", "series": ["Capture at the levels of La_Al–v_Al in α-Al₂O₃", "Capture at the (-1/-2) level of La_Al in α-Al₂O₃, alone and with a neighbouring defect", "Capture at the (-1/-2) level of v_Al in α-Al₂O₃, alone and with a neighbouring defect"], "method": "Every value is calculated by DFT, and not measured, in our plane-wave PAW DFT code. Each is under its method's name: the screened hybrid HSE06; DD-r²SCAN, which is r²SCAN with a share of 1/ε∞ = 0.322 of unscreened exact exchange; the middle-range hybrid HISS; or plain r²SCAN, whose gap is too narrow. The cell has 190 sites, on r²SCAN's lattice, with one mean-value k-point and smooth cutoffs centred on 510 eV (HSE06 and HISS) and 540 eV (DD-r²SCAN and r²SCAN). Each charge's start came from a search of many sites, shapes and spins in r²SCAN and HSE06, on an earlier build. HSE06 relaxed those starts. To find two states that a downhill path joins, one charge's structure is then given the other charge and relaxed. Each method relaxed both states at those spins, and followed each along the line through the minima, with closed shells kept unpolarised. Lower electronic states were searched for at both minima's structures, and not at the other points. The points take a looser SCF tolerance than the default, which moved a test's energy by under 0.2 meV. Where the carrier leaves its orbital on the defect, the difference of the two curves is extended as a straight line. Levels have Kumagai and Oba's correction (Phys. Rev. B 89, 195205), and count from that method's own band edges. The ions beyond the cell are added, as a second vibration that a point charge displaces, to the relaxation energies, Huang–Rhys factors, light, barriers and cross-sections. Cross-sections follow Alkauskas, Yan and Van de Walle (Phys. Rev. B 90, 075202), on each method's anharmonic curves. All take HSE06's electron–phonon coupling with the bands within 26 meV of the edge, uncorrected for the cell's charge, and a point charge's Sommerfeld factor at HSE06's harmonic mean mass. That analysis is by our own code. There is no spin–orbit coupling, dispersion term, vibrational entropy or narrowing of the gap by vibrations.", "lab_check": {"result": "This kind missed most of the marks that were set before it was compared with measurements. Only its levels passed. The figures are HSE06's, mostly for Si, Ge and GaN, and no gate oxide or silicon nitride was checked.", "levels": "Passed in HSE06 and DD-r²SCAN, and missed in the other two. 55 of 57 were found, and missed by 0.13 eV on average (10% of the gap), and by up to 0.67. DD-r²SCAN's missed by 0.13, HISS's by 0.18 and r²SCAN's by 0.28. Differences within a host missed by 0.14 eV, which is 90% of their mean size, though those over 0.2 eV had the right sign in 93% of pairs. The only three in oxides (Ga₂O₃ and ZnO) were all about 0.4 eV too shallow (34 to 71% of their depth). HSE06's gaps of GaN and AlN are 8% too narrow, and the other hybrids' 5 to 16% too wide. Oxides' gaps may be further off.", "relaxation_energies": "Missed. 20 were too large by 0.17 eV on average (53% of the measured mean), as an offset and not a factor, and the other hybrids' were larger still. In GaN about 0.07 eV of that comes from how the measured ones are defined. Changes within a host were good to 28%, and those over 0.1 eV had the right sign in 96% of pairs. Ten phonon energies were 37% too low, largely as they leave out the ions beyond the cell.", "light": "Missed. All 16 energies were too low, by 0.45 eV on average (17%; DD-r²SCAN's missed by 12% and HISS's by 11%) and by up to 1.3 in ZnO, though changes over 0.2 eV within a host all had the right sign. Ten widths in GaN were within 11% on average, but their order was unreliable.", "cross_sections": "Missed badly. 30 of 44 got a value. The 16 that release under three times their relaxation energy were off by a median factor of 10, and by up to 10⁵. The other 14 were off by a median factor of about 6,000, and by up to 10¹⁰ or more, nearly all too low, as were all 7 at attractive centres.", "barriers": "Missed. The cross-sections' own had a value for only 11, which missed by 0.02 eV on average, or as much as their size. Of the 16 classical barriers on the curves, 8 were under 0.1 eV, and the rest were 0.12 to 2.3 eV. So a high barrier or a small cross-section here doesn't show that the real capture is slow."}, "known_error": "A random sample, of 69 levels of 25 defects, was repeated in HSE06 in a cell about twice as large, at one k-point. In gaps over 2 eV the levels moved by 0.3% of the gap on average, the relaxation energies by 1.5% of their mean and the barriers by 5% of theirs. In narrower gaps those were 1.3%, 7% and 27%, the last mostly in a few cases. Cross-sections typically moved under twofold, but at worst by over 10⁵ (in Ge). By the later, fuller set of those repeats, about one in nine distances between the minima, and one in seven Huang–Rhys factors, moved by 10% or more. Searching 26 crossings in all coordinates changed their barriers by about 20% of their mean, and lowered 5 by over 0.1 eV. In a small cell, VASP's HSE06 repeated 172 sums of the two relaxation energies to 0.3% of their mean in the wider gaps, and to 0.5% in the narrower. In one more it ended in another electronic state, and was 55% higher. A barrier that rests on an extended curve is rough. Searching 61 defects again, with three times the random moves, found a lower state at 7 of their 183 stable charges (4%).", "definitions": "Q is the mass-weighted distance along the straight line from the higher charge's minimum (x = 0) to the lower's (x = 1). A charge's relaxation energy is its energy at the other's structure above its own minimum. Its phonon energy is from the cell's curvature along Q about that minimum, and its Huang–Rhys factor counts the phonons in its relaxation. A barrier on the curves is the least classical energy at which the two states meet, with the carrier at its band's edge. Tunnelling or a crossing off the line can make a real activation energy far lower, and a repulsive centre's field adds to it. Marcus's is (released − λ)²/4λ, for the mean relaxation energy λ, where the two are within twofold. A capture is inverted if it releases more than the final charge's relaxation energy. Light's energies are vertical ones, between the level and that band's edge. They're given where they lie in the gap and both charges keep the carrier on the defect, and don't show that it glows. A width is at half height, for a Gaussian. It takes one vibration along the line for all those in the cell, and so is narrower than they would give wherever soft and stiff ones both take part. A cross-section is for direct capture by many phonons alone, into one final structure, and is the coefficient over √(3kT/m), with the density-of-states mass. It leaves out capture through excited or hydrogen-like states, other vibrations, Auger capture and light, so a real one can be far larger. The carrier is taken to be in its band, though many oxides trap holes by themselves. A host's atom between the sites, with an empty site beside it, has sometimes just swung aside by about 1 Å, with its bonds whole. A small v is a vacancy.", "notes_with_values_in_HSE06_unless_they_name_another_method": ["Some of these results are doubtful; see the notes after them."], "band_gap_eV": {"HSE06": 8.11, "DD-r²SCAN": 10.15, "HISS": 9.45, "r²SCAN": 7.15}, "level_above_valence_band_eV": {"HSE06": 2.38, "DD-r²SCAN": 3.31, "HISS": 3.07, "r²SCAN": 1.26}, "distance_between_the_minima_u½Å": {"HSE06": 3.18, "DD-r²SCAN": 3.11, "HISS": 3.15, "r²SCAN": 3.82}, "longest_move_of_an_atom_Å": {"HSE06": 0.38, "DD-r²SCAN": 0.37, "HISS": 0.37, "r²SCAN": 0.49}, "part_of_each_relaxation_energy_from_ions_beyond_the_cell_eV": 0.39, "states": [{"charge": -1, "net_spin_μB": 0, "structure_in_HSE06": "One Al lies between the sites, with 6 O at 1.85 to 1.99 Å. One La lies 0.57 Å from a 6-fold site of Al, with 10 O at 2.19 to 3.06 Å. A 6-fold site of Al is empty, 2.04 Å from the Al and 2.44 Å from the La. A 6-fold site of Al is empty, 1.81 Å from the Al and 5.21 Å from the La. The two empty sites are 3.85 Å apart. Those two atoms are 3.68 Å apart. Of the host's other atoms, these have drawn together: O–O from 2.53 to 1.43 Å.", "relaxation_energy_eV": {"HSE06": 2.26, "DD-r²SCAN": 2.92, "HISS": 3.05, "r²SCAN": 1.01}, "phonon_energy_meV": {"HSE06": 72, "DD-r²SCAN": 76, "HISS": 77, "r²SCAN": 62}, "Huang_Rhys_factor": {"HSE06": 30.0, "DD-r²SCAN": 37.0, "HISS": 38.0, "r²SCAN": 13.0}}, {"charge": -2, "net_spin_μB": 1, "structure_in_HSE06": "One Al lies between the sites, with 6 O at 1.85 to 1.97 Å. One La lies 0.49 Å from a 6-fold site of Al, with 9 O at 2.12 to 3.03 Å. A 6-fold site of Al is empty, 2.03 Å from the Al and 2.56 Å from the La. A 6-fold site of Al is empty, 1.82 Å from the Al and 5.27 Å from the La. The two empty sites are 3.85 Å apart. Those two atoms are 3.75 Å apart.", "relaxation_energy_eV": {"HSE06": 4.67, "DD-r²SCAN": 4.97, "HISS": 5.07, "r²SCAN": 4.45}, "phonon_energy_meV": {"HSE06": 47, "DD-r²SCAN": 50, "HISS": 50, "r²SCAN": 34}, "Huang_Rhys_factor": {"HSE06": 96.0, "DD-r²SCAN": 96.0, "HISS": 98.0, "r²SCAN": 120.0}}], "electron_capture": {"reaction": "La_Al–v_Al(-1) + e⁻ → La_Al–v_Al(-2)", "centre": "repulsive", "energy_released_eV": {"HSE06": 5.73, "DD-r²SCAN": 6.84, "HISS": 6.37, "r²SCAN": 5.89}, "barrier_rests_on_an_extended_curve_in": "HSE06, DD-r²SCAN, HISS and r²SCAN", "barrier_on_the_curves_eV": {"HSE06": 0.08, "DD-r²SCAN": "0.2 to 0.4, by where the extension begins"}, "Marcus's_barrier_eV": {"DD-r²SCAN": 0.53, "HISS": 0.33}, "emitted_light_eV": {"HSE06": 1.06, "DD-r²SCAN": 1.88, "HISS": 1.31, "r²SCAN": 1.44}, "its_width_at_0_K_eV": {"DD-r²SCAN": 1.34}, "absorbed_light_that_frees_the_carrier_eV": {"HSE06": 7.99, "DD-r²SCAN": 9.76, "HISS": 9.43, "r²SCAN": 6.89}, "doubts_on_the_cross_section": "In HSE06, HISS and r²SCAN the curves cross close to the minimum at which the coupling was taken, where a coupling that is linear in the move vanishes, so the cross-section may be off tenfold or more, mostly by being too small.", "direct_multiphonon_cross_section_at_300_K_cm²": {"HSE06": 4.3e-18, "HISS": 2.6e-18, "r²SCAN": 2.4e-18}, "its_range_among_the_hybrids_in_decades": 0.2, "in_HSE06": {"coupling_eV_per_u½Å": 0.21, "coupling_taken_at": "La_Al–v_Al(-1)", "Sommerfeld_factor_at_300_K": 0.011, "coefficient_at_300_K_cm³_per_s": 8.2e-11, "cross_section_cm²": {"150 K": 1e-18, "450 K": 9.3e-18}, "its_activation_energy_near_300_K_eV": 0.05}}, "hole_capture": {"reaction": "La_Al–v_Al(-2) + h⁺ → La_Al–v_Al(-1)", "centre": "attractive", "energy_released_eV": {"HSE06": 2.38, "DD-r²SCAN": 3.31, "HISS": 3.07, "r²SCAN": 1.26}, "barrier_on_the_curves_eV": {"HSE06": 0.01, "DD-r²SCAN": 0.06, "HISS": 0.0, "r²SCAN": 0.04}, "Marcus's_barrier_eV": {"DD-r²SCAN": 0.03, "HISS": 0.06}, "emitted_light_eV": {"HSE06": 0.12, "DD-r²SCAN": 0.39, "r²SCAN": 0.26}, "absorbed_light_that_frees_the_carrier_eV": {"HSE06": 7.05, "DD-r²SCAN": 8.27, "HISS": 8.14, "r²SCAN": 5.71}, "direct_multiphonon_cross_section_at_300_K_cm²": {"HSE06": 1.5e-14, "DD-r²SCAN": 5e-15, "HISS": 1.9e-14, "r²SCAN": 1.9e-14}, "its_range_among_the_hybrids_in_decades": 0.6, "in_HSE06": {"coupling_eV_per_u½Å": 0.0045, "coupling_taken_at": "La_Al–v_Al(-1)", "Sommerfeld_factor_at_300_K": 31.0, "coefficient_at_300_K_cm³_per_s": 1.2e-07, "cross_section_cm²": {"150 K": 3.1e-14, "450 K": 9.7e-15}, "its_activation_energy_near_300_K_eV": -0.03}}, "agreement_between_methods": {"the_level_lies": {"in the gap's lower half": "HSE06, DD-r²SCAN, HISS and r²SCAN"}, "the_lower_barrier_on_the_curves_is": {"the hole's": "HSE06, HISS and r²SCAN"}, "the_electron's_capture_is": {"inverted": "HSE06, DD-r²SCAN, HISS and r²SCAN"}, "the_hole's_capture_is": {"inverted": "HSE06, DD-r²SCAN, HISS and r²SCAN"}, "range_of_λ_among_the_hybrids_as_percent_of_its_mean": 16}, "atoms_in_HSE06": {"orbital_that_takes_the_carrier": "By Löwdin's projections at x = 0.5 and one k-point, which can make like atoms differ, it has 40% on O8 (mostly p), 39% on O1 (mostly p) and 6% on La1 (mostly d), and 1% on the half of the atoms that is furthest from the defect.", "bonds_and_near_distances_that_change_most_Å_from_-1_to_-2": ["O8–O1 1.434 → 2.059", "Al5–O8 2.163 → 1.829", "O4–O1 3.424 → 3.702", "Al4–O1 2.069 → 1.820", "O8–Al3 2.158 → 1.963", "O8–O7 2.710 → 2.887", "O12–O1 2.453 → 2.624", "O14–Al2 1.880 → 2.018", "O1–La1 2.250 → 2.121"], "shortest_distances_between_a_vacancy's_neighbours_Å": ["O–O 1.43 → 2.06 (2.53 in the perfect crystal)", "O–O 2.45 → 2.62 (2.53 in the perfect crystal)", "O–O 2.56 → 2.60 (2.73 in the perfect crystal)", "O–O 2.68 → 2.67 (2.53 in the perfect crystal)", "O–O 2.68 → 2.67 (2.53 in the perfect crystal)", "O–O 2.68 → 2.68 (2.53 in the perfect crystal)"], "columns": "atom | place at x = 0, in Å from the defect's middle | move to x = 1, in Å | moments at x = 0 and 1, in μB | Bader charges likewise", "nearest_atoms": ["La1 | 1.52 0.81 2.09 | 0.07 0.11 0.02 | 0.00 0.06 | 2.16 2.16", "Al1 | -0.52 -0.27 -0.78 | 0.00 0.00 0.02 | 0.00 0.00 | 2.58 2.58", "O1 | 0.22 -0.93 2.68 | 0.38 0.06 0.01 | 0.00 0.46 | -0.89 -1.19", "O2 | 0.34 1.08 0.16 | 0.01 0.01 0.00 | 0.00 0.00 | -1.65 -1.66", "O3 | -1.43 -1.65 -1.65 | 0.00 0.00 0.01 | 0.00 0.00 | -1.73 -1.73", "O4 | -2.13 -0.16 0.31 | -0.01 0.01 -0.01 | 0.00 0.00 | -1.72 -1.72", "O5 | 1.16 -0.40 -1.67 | 0.00 0.00 0.01 | 0.00 0.00 | -1.72 -1.72", "O6 | -1.28 1.23 -1.69 | 0.00 0.00 0.00 | 0.00 0.00 | -1.72 -1.72", "O7 | 0.24 -1.79 0.27 | -0.02 0.02 0.01 | 0.00 0.00 | -1.71 -1.72", "O8 | -1.00 -1.69 2.67 | -0.29 0.00 0.06 | 0.00 0.34 | -0.86 -1.40", "O9 | -2.05 -0.26 -4.02 | 0.00 0.00 0.00 | 0.00 0.00 | -1.71 -1.71", "O10 | 0.27 -1.61 -4.03 | 0.00 0.00 0.01 | 0.00 0.00 | -1.71 -1.71", "O11 | 0.27 1.07 -4.03 | 0.00 -0.01 -0.01 | 0.00 0.00 | -1.71 -1.71", "O12 | -1.20 1.07 2.78 | 0.01 -0.02 -0.06 | 0.00 0.00 | -1.68 -1.69", "O13 | 1.01 2.87 2.64 | -0.04 0.06 -0.01 | 0.00 0.01 | -1.63 -1.63", "Al2 | -0.46 -3.08 1.62 | -0.05 0.15 0.09 | 0.00 0.01 | 2.59 2.59", "Al3 | -0.60 -0.17 4.15 | -0.01 -0.13 -0.20 | 0.00 0.01 | 2.58 2.58", "Al4 | 1.84 -1.86 3.57 | 0.03 0.02 -0.02 | 0.00 0.01 | 2.57 2.58", "Al5 | -2.98 -1.65 3.54 | 0.03 -0.01 -0.04 | 0.00 0.02 | 2.58 2.58", "O14 | 0.25 -4.32 0.40 | -0.03 0.02 0.02 | 0.00 0.00 | -1.73 -1.73"]}, "curves_in_HSE06": {"columns": "x | Q in u½Å | the cell's energy in eV above its own minimum, of La_Al–v_Al(-1) | of La_Al–v_Al(-2). Brackets mark a point that the curve leaves out, as one charge's electrons are changing their state there or before it, and a dash one that wasn't obtained.", "points": ["-0.52 | -1.64 | 2.647 | –", "-0.40 | -1.28 | 1.440 | –", "-0.28 | -0.90 | 0.629 | (6.546)", "-0.18 | -0.58 | 0.236 | (5.827)", "0.00 | 0.00 | 0.000 | 4.276", "0.25 | 0.80 | 0.304 | 2.200", "0.50 | 1.59 | 0.944 | 0.861", "0.75 | 2.39 | 1.536 | 0.188", "1.00 | 3.18 | 1.865 | 0.000", "1.21 | 3.84 | 2.025 | 0.100", "1.53 | 4.85 | (2.426) | 0.570", "1.82 | 5.80 | (3.366) | 1.539", "2.02 | 6.43 | – | 2.662"]}, "host_crystal": {"primitive_cell_Å": ["-4.7596 0.0000 0.0000", "2.3798 -4.1219 0.0000", "-2.3798 1.3740 4.3321"], "supercell_matrix": [[-2, -3, -1], [0, 2, -1], [3, 0, -1]], "nearest_image_Å": 12.7, "means_over_directions_in_r²SCAN": {"optical_permittivity": 3.1, "static_permittivity": 10.1, "mean_longitudinal_optical_phonon_meV": 108}, "masses_of_one_band_and_valley_in_HSE06": {"electron": {"density_of_states": 0.38, "harmonic_mean": 0.38}, "hole": {"density_of_states": 2.1, "harmonic_mean": 0.9}}}, "notes_on_the_results": {"notes_with_values_in_HSE06_unless_they_name_another_method": ["This La_Al–v_Al(-1) lies 0.06 eV above the lowest that was found at that charge. The level between the two charges' lowest states is at 2.44 eV from the valence band's edge.", "The search for starts, in HSE06 or r²SCAN, met a state a little under its own lowest La_Al–v_Al(-1), at this charge or another, in which the host had rearranged further or another defect had formed. That state wasn't taken as a start.", "At the other charge's structure La_Al–v_Al(-1) has a lower electronic state than the one whose values are given: by 0.39 eV in HSE06 (net spin 2 μB), 0.81 eV in DD-r²SCAN (net spin 2 μB), 0.62 eV in HISS (net spin 2 μB) and 0.14 eV in r²SCAN (net spin 2 μB).", "La_Al–v_Al(-2) is never the lowest charge (a negative U), by at least 0.06 eV: -1 and -3 are equal at 2.38 eV from the valence band's edge.", "When the lowest La_Al–v_Al(-1) was given an electron, it relaxed to a state 0.21 eV above the lowest La_Al–v_Al(-2).", "In DD-r²SCAN the range of the electron's barrier includes an extension from a point at which two orbitals seem to mix, which tends to be too high."]}, "run_times": ["HSE06 relaxation and search for lower electronic states in our DFT code, 4 runs (189 atoms): 20 to 33 s each on one H100.", "HSE06 in our DFT code: both charges' relaxations, the points of both curves, and the searches for lower electronic states (189 atoms): 295 s on one H100.", "HSE06 relaxation of the perfect supercell, and band edges in the primitive cell, in our DFT code (190 atoms): 22 s on one H200.", "HSE06 electron–phonon couplings with the band edges in our DFT code (189 atoms): 1,057 s on 32 vCPUs (Intel Xeon 6975P-C).", "DD-r²SCAN in our DFT code: both charges' relaxations, the points of both curves, and the searches for lower electronic states (189 atoms): 329 s on one H100.", "DD-r²SCAN relaxation of the perfect supercell, and band edges in the primitive cell, in our DFT code (190 atoms): 14 s on one H200.", "HISS in our DFT code: both charges' relaxations, the points of both curves, and the searches for lower electronic states (189 atoms): 302 s on one H100.", "HISS relaxation of the perfect supercell, and band edges in the primitive cell, in our DFT code (190 atoms): 28 s on one H200.", "r²SCAN in our DFT code: both charges' relaxations, the points of both curves, and the searches for lower electronic states (189 atoms): 768 s on 32 vCPUs (Intel Xeon 6975P-C).", "r²SCAN relaxation of the perfect supercell, and band edges in the primitive cell, in our DFT code (190 atoms): 12 s on 32 vCPUs (AMD EPYC)."]}